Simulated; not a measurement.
{"formula": "MnNiP", "space_group": "P2_1/m", "property": "Bader charges", "method": {"name": "r²SCAN, with Bader's analysis of the density", "program": "our DFT code", "known_error": "In our tests on over 100 crystals, our DFT code's and VASP's mean charges of an element differed by 0.01 e in the median, and by about 0.3 e at most, in perchlorates, where our DFT code's match a calculation with all the electrons."}, "notes": ["Sites are numbered by element in the order of the structure's list, and are given only where an element's atoms differ by 0.05 e or more.", "A Bader charge is not an oxidation state: in a salt it's usually smaller, and in an alloy it also counts how the atoms share the space.", "Our own script averages the atoms' charges, and gives any maximum of the density on a bond between two like atoms of a non-metal or metalloid to those atoms.", "Electrons between the atoms, as in an electride, count as an atom's unless the density has a maximum there.", "The remaining notes are on the crystal's structure and ground state.", "A non-collinear magnetic order, of which none was calculated, may be lower.", "r²SCAN can give a metal moments that are too large, or that the real one lacks, and can choose the wrong order.", "r²SCAN's large moments on Mn made several metals' volumes over 5% too large in our tests."], "structure": {"cell": {"a": 5.879, "b": 3.573, "c": 10.318, "beta": 90.05}, "sites": [["Mn", "2e", 0.0301, 0.25, 0.1163], ["Mn", "2e", 0.1426, 0.25, 0.4193], ["Mn", "2e", 0.5194, 0.25, 0.2143], ["Ni", "2e", 0.1443, 0.25, 0.713], ["Ni", "2e", 0.5153, 0.25, 0.5882], ["Ni", "2e", 0.6476, 0.25, 0.96], ["P", "2e", 0.2659, 0.25, 0.9169], ["P", "2e", 0.7357, 0.25, 0.4125], ["P", "2e", 0.7711, 0.25, 0.7504]], "relaxed_in": "r²SCAN", "starting_structure": "a calculated one from the Alexandria database"}, "values": {"mean_charges_e": {"Mn": 0.93, "Ni": -0.01, "P": -0.92}, "charges_of_unlike_sites_e": {"P1": -0.87, "P2": -0.88, "P3": -1.02}, "mean_basin_volumes_Å3": {"Mn": 10.2, "Ni": 10.7, "P": 15.3}}, "ground_state": {"method": "r²SCAN", "program": "our DFT code", "energy_above_hull_meV_per_atom": 0, "magnetic_order": "antiferromagnetic"}, "run_times": {"this_property": ["Our DFT code, r²SCAN single point with Bader charges (36 atoms, 210 k-points, spin-polarised): 3.7 min on 16 vCPUs (Intel Xeon)."]}}